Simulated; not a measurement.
{"formula": "Zn2Ti3O8", "space_group": "P4_332", "property": "electronic permittivity and Born charges", "method": {"name": "HSE06 perturbation theory, with the ions held, on the structure from r²SCAN", "program": "dft", "known_error": "In our tests of HSE06 on 19 crystals without moments, the electronic permittivity was typically 2% from the measured one, and at worst 35% too low."}, "notes": ["The indices and the reflectance, at normal incidence, hold well below the gap and above the vibrations, and the polarisability is by Clausius and Mossotti's relation.", "Tensors have x along a and y in the plane of a and b, and a Born tensor is that of the atom at its site's listed position, with a row for each direction of the field. An element's sites are numbered in the structure's order.", "The structure's stability wasn't tested in HSE06.", "The remaining notes are on the crystal's structure and ground state.", "In a wide-gap oxide of Ti, V, Nb, Ta, Mo or W, the gap in r²SCAN is typically 0 to 15% below the measured edge of absorption, by our tests."], "caution": "The crystal's structure or ground state is in some doubt; see the notes after the results.", "structure": {"cell": {"a": 8.376}, "sites": [["Zn", "8c", 0.2566, 0.2566, 0.2566], ["Ti", "12d", 0.125, 0.3628, 0.8872], ["O", "8c", 0.3917, 0.3917, 0.3917], ["O", "24e", 0.1071, 0.1397, 0.3912]], "relaxed_in": "r²SCAN", "starting_structure": "a calculated one from the Open Quantum Materials Database"}, "values": {"electronic_permittivity": 4.48, "refractive_index": 2.12, "principal_refractive_indices": [2.116, 2.116, 2.116], "birefringence": 0.0, "reflectance_below_the_gap": 0.128, "electronic_polarisability_Å3_per_formula_unit": 18.8, "electronic_permittivity_tensor": [[4.48, 0, 0], [0, 4.48, 0], [0, 0, 4.48]], "born_charges_e": [{"site": "Zn", "mean": 2.48, "tensor": [[2.48, 0.09, -0.31], [-0.31, 2.48, 0.09], [0.09, -0.31, 2.48]]}, {"site": "Ti", "mean": 4.91, "tensor": [[4.59, 0.11, 0.11], [-0.66, 5.06, 1.29], [-0.66, 1.29, 5.06]]}, {"site": "O1", "mean": -2.45, "tensor": [[-2.45, -0.13, 0.2], [0.2, -2.45, -0.13], [-0.13, 0.2, -2.45]]}, {"site": "O2", "mean": -2.46, "tensor": [[-3.45, -0.36, -0.48], [-0.43, -1.18, 0.09], [-0.42, 0.4, -2.76]]}]}, "ground_state": {"method": "r²SCAN", "program": "dft", "energy_above_hull_meV_per_atom": 0, "magnetic_order": "none"}, "notes_on_the_results": {"notes": ["The field's k-mesh was a little too coarse. So the response is corrected by two thirds of the change that r²SCAN shows from that mesh to a converged one, since HSE06's electronic permittivity changed by about that share in our tests. Uncorrected, its mean is 4.40.", "The remaining notes are on the crystal's structure and ground state.", "Learned potentials relaxed some other structures of this formula and put them higher, and DFT didn't calculate them, so one may still be lower."]}, "run_times": {"this_property": ["HSE06 single point (52 atoms, 4 k-points): 48 s on 16 vCPUs (AMD EPYC).", "HSE06 DFPT permittivity and Born charges with their ground state (52 atoms, 4 k-points): 10 min on 16 vCPUs (Intel Xeon).", "r²SCAN DFPT permittivity and Born charges with their ground state, 2 runs (52 atoms): 98 s (4 k-points) and 2.4 min (3×3×3 k-mesh, 4×4×4 k-mesh for the field's response in a reduced basis) on 16 vCPUs (AMD EPYC).", "Together these used 4.0 vCPU-hours."]}}